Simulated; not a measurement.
{"formula": "Bi4Te3", "space_group": "R-3m", "property": "shifts of the vibrations at Γ with pressure", "method": {"name": "harmonic modes at Γ, from force constants by displacements in r²SCAN+rVV10, in cells with 2% less and more volume, with the shape and atoms relaxed", "program": "The DFT code, with our own scripts for the modes and their slopes", "known_error": "In our only test on a metal, Sb, the slope was nearly twice the measured one, while in 14 insulators without moments, half of 62 measured slopes, all under 10 cm⁻¹ per GPa, were met within 0.4."}, "notes": ["A Grüneisen parameter is −d ln ν/d ln V, and a slope is that times the frequency over the bulk modulus, both at zero pressure and 0 K.", "Under 50 cm⁻¹ neither a Grüneisen parameter nor a slope counts as a value, since a small error in the forces can change them much.", "In our tests, two codes' Grüneisen parameters differed by up to 0.15 for lines above 170 cm⁻¹, and mostly by up to 0.4 for those from 90 to 150, and none under 90 was compared. For a line near 90 cm⁻¹ that pressure softens fast, they were −5.9 and −4.4.", "The k-points can move a metal's low modes far: in our tests a denser mesh raised one by half in one metal, and made a large imaginary one real in another.", "The vibrations are calculated without spin–orbit coupling, which can shift them with such heavy atoms."], "caution": "Some of these results are doubtful; see the notes after them.", "values": {"highest_mode_slope_cm-1_per_GPa": 1.7, "highest_mode_gruneisen_parameter": 0.4, "least_gruneisen_parameter_of_modes_from_50_cm-1": -0.1, "modes": [{"frequency_cm-1": 26, "symmetry": "Eu", "allowed_in": "infrared", "gruneisen_parameter": null, "slope_cm-1_per_GPa": null, "kinetic_energy_and_motion": "Bi 92%"}, {"frequency_cm-1": 38, "symmetry": "A2u", "allowed_in": "infrared", "gruneisen_parameter": null, "slope_cm-1_per_GPa": null, "kinetic_energy_and_motion": "Bi 85%"}, {"frequency_cm-1": 39, "symmetry": "Eg", "allowed_in": "Raman", "gruneisen_parameter": null, "slope_cm-1_per_GPa": null, "kinetic_energy_and_motion": "Bi 70%, Te 30%"}, {"frequency_cm-1": 59, "symmetry": "A1g", "allowed_in": "Raman", "gruneisen_parameter": 1.6, "slope_cm-1_per_GPa": 2.8, "kinetic_energy_and_motion": "Bi 54%, Te 46%"}, {"frequency_cm-1": 75, "symmetry": "Eu", "allowed_in": "infrared", "gruneisen_parameter": 2.5, "slope_cm-1_per_GPa": 5.3, "kinetic_energy_and_motion": "Te 68%, Bi 32%; stretches Bi–Te"}, {"frequency_cm-1": 99, "symmetry": "Eg", "allowed_in": "Raman", "gruneisen_parameter": 0.6, "slope_cm-1_per_GPa": 1.7, "kinetic_energy_and_motion": "Te 65%, Bi 35%; stretches Bi–Te"}, {"frequency_cm-1": 101, "symmetry": "Eu", "allowed_in": "infrared", "gruneisen_parameter": 0.8, "slope_cm-1_per_GPa": 2.3, "kinetic_energy_and_motion": "Te 93%"}, {"frequency_cm-1": 108, "symmetry": "A2u", "allowed_in": "infrared", "gruneisen_parameter": 0.8, "slope_cm-1_per_GPa": 2.5, "kinetic_energy_and_motion": "Te 90%; stretches Bi–Te"}, {"frequency_cm-1": 111, "symmetry": "Eg", "allowed_in": "Raman", "gruneisen_parameter": 0.3, "slope_cm-1_per_GPa": 1.1, "kinetic_energy_and_motion": "Bi 95%; stretches Bi–Bi"}, {"frequency_cm-1": 126, "symmetry": "A1g", "allowed_in": "Raman", "gruneisen_parameter": -0.1, "slope_cm-1_per_GPa": -0.3, "kinetic_energy_and_motion": "Bi 95%"}, {"frequency_cm-1": 127, "symmetry": "A2u", "allowed_in": "infrared", "gruneisen_parameter": 0.5, "slope_cm-1_per_GPa": 1.9, "kinetic_energy_and_motion": "Te 63%, Bi 37%; stretches Bi–Te"}, {"frequency_cm-1": 138, "symmetry": "A1g", "allowed_in": "Raman", "gruneisen_parameter": 0.4, "slope_cm-1_per_GPa": 1.7, "kinetic_energy_and_motion": "Bi 51%, Te 49%; stretches Bi–Te"}], "bulk_modulus_GPa": 35, "percent_change_of_axes_for_1_percent_of_volume": {"a": 0.2, "c": 0.61}}, "structure": {"cell": {"a": 4.449, "c": 42.437}, "sites": [["Bi", "6c", 0, 0, 0.1472], ["Bi", "6c", 0, 0, 0.2863], ["Te", "3a", 0, 0, 0], ["Te", "6c", 0, 0, 0.4205]], "relaxed_in": "r²SCAN+rVV10", "starting_structure": "a measured one from the Crystallography Open Database"}, "ground_state": {"method": "r²SCAN+rVV10", "program": "dft", "energy_above_hull_meV_per_atom": 0, "magnetic_order": "none"}, "notes_on_the_results": {"notes": ["If it's really a metal, free electrons largely hide the infrared lines.", "A separate calculation of its harmonic spectrum, by frozen waves, found no imaginary mode at its own wavevectors.", "The remaining notes are on the crystal's structure and ground state.", "The ground state's bands, in r²SCAN+rVV10, touch or overlap only slightly, and that functional can close a real gap."]}, "run_times": {"this_property": ["r²SCAN+rVV10 relaxation in a fixed cell, 7 runs (7 atoms, 169 k-points): from 5 s (1 step) to 11 s (4 steps) on 16 vCPUs (AMD EPYC), summing to 55 s.", "r²SCAN+rVV10 finite-difference Γ-point phonons with their ground state, 3 runs (7 atoms, 432 k-points): 3.5 to 3.8 min each on 16 vCPUs (AMD EPYC), summing to 11 min.", "Together these used 3.1 vCPU-hours."]}}